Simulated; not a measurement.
{"formula": "Ca2Mg2CuP3", "space_group": "P6_3/mmc", "property": "relaxed structure and formation energy", "method": {"name": "r²SCAN", "program": "dft", "known_error": "On compounds other than oxides and halides in our tests, it missed measured formation enthalpies by 0.06 eV per atom and volumes by 1.6% on average. Its competing phases and elements may have used one too. Put on one zero, their energies agreed within 0.13 meV per atom in nine of ten, but about one magnetic run in fifty ended in another state."}, "notes": ["A learned potential took the relaxation's first steps, and DFT finished it. No distortion of lower symmetry was looked for, except any that an order of spins or orbitals brings, so the crystal may be unstable against one.", "The hull is built from a list of measured and predicted phases of these elements, in the same method. Most of those were relaxed by a learned potential and then loosely by DFT, which in a few left the potential's cell as it was.", "In our tests the cohesive energies of 22 transition metals missed by 0.4 eV per atom on average, and a compound carries its elements' errors in proportion.", "A label such as P1 counts that element's sites, in the structure's order.", "Our list of phases has no other structure of this formula, so none was compared."], "structure": {"cell": {"a": 4.142, "c": 21.77}, "sites": [["Ca", "4e", 0, 0, 0.1615], ["Mg", "4f", "1/3", "2/3", 0.543], ["Cu", "2c", "1/3", "2/3", 0.25], ["P", "2d", "1/3", "2/3", 0.75], ["P", "4f", "1/3", "2/3", 0.0796]], "relaxed_in": "r²SCAN", "before_relaxation": {"source": "a calculated one, made by putting other elements into a structure from the Materials Project or the Crystallography Open Database and relaxing it with the learned potential PET-OMat", "space_group": "P6_3/mmc", "cell": {"a": 4.154, "c": 21.888}, "sites": [["Ca", "4e", 0, 0, 0.1611], ["Mg", "4f", "1/3", "2/3", 0.5431], ["Cu", "2c", "1/3", "2/3", 0.25], ["P", "2d", "1/3", "2/3", 0.75], ["P", "4f", "1/3", "2/3", 0.0797]]}}, "values": {"formation_energy_eV_per_atom": -1.075, "energy_above_hull_meV_per_atom": 15, "cohesive_energy_eV_per_atom": 3.78, "band_gap_eV": 0.75, "gap_is_direct": false, "least_direct_gap_eV": 1.74, "density_g_per_cm3": 2.93, "volume_Å3_per_atom": 20.21, "magnetic_order": "none", "dimensions_of_bonding": 3, "is_polar": false, "nearest_neighbours_Å": {"Cu–P": 2.39, "Mg–P": 2.52, "Ca–P": 2.98}, "neighbours": {"Ca": "6 P (3 at 2.98 and 3 at 3.07 Å) and 3 Cu at 3.07 Å [CaP₆ octahedron, angles 85 to 94°]", "Mg": "4 P (3 at 2.52 and 1 at 2.67 Å) [MgP₄ tetrahedron]", "Cu": "3 P at 2.39 Å and 6 Ca at 3.07 Å [CuP₃ trigonal plane]", "P1": "3 Cu at 2.39 Å and 6 Ca at 3.07 Å", "P2": "4 Mg (3 at 2.52 and 1 at 2.67 Å) and 3 Ca at 2.98 Å"}, "shortest_distances_of_other_pairs_Å": {"Mg–Mg": 3.04, "Ca–Mg": 3.52, "Ca–Ca": 3.85}, "lowest_mixture_of_other_formulas": [{"formula": "CaMg2P2", "space_group": "P-3m1", "share_of_atoms": 0.625, "formation_energy_eV_per_atom": -1.145, "structure_is_by_analogy": true}, {"formula": "CaCuP", "space_group": "P6_3/mmc", "share_of_atoms": 0.375, "formation_energy_eV_per_atom": -0.997, "structure_is_from": "the Materials Project"}], "energy_above_that_mixture_meV_per_atom": 15}, "notes_on_the_results": {"notes": ["Through its 6 P, Ca shares a face with 1 Ca, edges with 6 Ca, 3 Mg and 3 Cu, and corners with 6 Ca (Ca–P–Ca 134°), 6 Mg and 3 Cu. Through its 4 P, Mg shares edges with 3 Ca and 3 Mg, and corners with 6 Ca and 6 Mg (Mg–P–Mg 110°). Through its 3 P, Cu shares edges with 6 Ca, and corners with 6 Ca and 6 Cu (Cu–P–Cu 120°).", "The formation energy is relative to fcc Ca, hcp Mg, fcc Cu and black P (measured enthalpies usually start from red P or else from white P, which lies higher).", "No moments survive from a start with parallel spins.", "The band gap is indirect, from Γ to M. The least direct gap lies at Γ.", "At its size, the gap in r²SCAN is typically 20 to 40% too narrow, by our tests, and can be under half the real one."]}, "run_times": {"relaxation_and_ground_state": ["The learned potential PET-MAD, first guess at the structure, which DFT may not use (16 atoms): 13 s on 4 vCPUs (Intel Xeon).", "r²SCAN single point, 3 runs (16 atoms): from 15 s (162 k-points) to 21 s (200 k-points) on 4 vCPUs (AMD EPYC), summing to 57 s.", "r²SCAN relaxation (16 atoms, 98 k-points, 5 steps): 10 s on 16 vCPUs (AMD EPYC).", "r²SCAN single point with band energies (16 atoms, 128 k-points, bands at 67 k-points): 21 s on 16 vCPUs (Intel Xeon).", "r²SCAN single point with band energies, 2 runs (16 atoms, 128 k-points): 17 s (bands at 10 k-points) and 20 s (bands at 18 k-points) on 4 vCPUs (AMD EPYC).", "Together these used 15 vCPU-minutes."]}}